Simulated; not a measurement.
{"series": "The residual resistivity of Ta2N (anti-CdI2 type) with H on sites of N", "what_changes": "their number", "about": "These values are gathered from the members' own records, and the series may have further members that aren't given here. A pair of members is compared in the methods that have both. The methods disagree on it if two put it in opposite orders, each by more than any stated margin, and it's otherwise too close to tell if one is within that margin. Signs are counted likewise. A percentage is null where the mean size is within the margin. Agreement between methods doesn't show that they're right.", "quantities": [{"quantity": "the residual resistivity, in µΩ·cm", "methods_and_checks": ["The Kubo–Greenwood formula on plane-wave DFT in VASP, with our own extrapolation from an added scattering rate η to none, in three random supercells of about 200 sites, with their atoms at rest after relaxations by a learned potential and then PBEsol. The cells' scatter leaves a value unsure by several per cent or more, in all the methods alike, so close members' order is unsure. We didn't calculate whether a crystal would hold so much disorder. We compared about 680 of our results with about 3 defects for each 100 sites, in PBEsol, with the dilute limit by another method and program, which they needn't match exactly. In hosts with ample carriers, about 530 defects with no spin gave a median of 0.99 times that limit, with four fifths between 0.78 and 1.22 times, and all between 0.3 and 2.5. Another 70 weak scatterers, whose limit is under 5 µΩ·cm, gave 0.8 to 2.3 times, and 34 that were run with spin 0.2 to 1.9. In semimetals and other hosts with few carriers, 46 gave 0.1 to 3.3 times. That leaves out the cases that we call unresolved and ten whose guests lay in another place, and no larger amount was compared. The functionals share these errors, so their spread is no bound on them. This method narrowly passed its lab check on crystals. r²SCAN (or PBEsol, for three with moments) was off by a factor of 1.32 on average, where our limit for passing is 1.35, against the measured residual resistivities of 21 crystals with 2 to 26% of vacancies or solutes. It gave 0.6 to 1.3 times the measured value, but 3.5 times for one nitride whose perfect crystal is unstable. It put in the right order all ten pairs that differ only in amount, and whose measured values differ by over 20%. None had interstitials or exchanged atoms, and none was of NiAl, TiN, Ru, Mo, Rh or Ir."], "members": [{"member": "3.0 for each 100 of all its sites, which is 9% of its N sites", "r²SCAN": 37.6, "PBEsol": 38.6, "LDA": 38.7}, {"member": "6.1 for each 100 of all its sites, which is 18% of its N sites", "r²SCAN": 76.0, "PBEsol": 78.4, "LDA": 78.6}, {"member": "12.1 for each 100 of all its sites, which is 36% of its N sites", "note": "A cell changed its shape by 8%, which a film's surroundings might not allow. So it may no longer have the named structure.", "r²SCAN": 129.0, "PBEsol": 124.0, "LDA": 123.0}], "agreement": {"margin": 2.0, "all methods": {"on_each_member's_sign": {"agree": 3, "disagree": 0}, "on_each_pair's_order": {"agree": 3, "disagree": 0}}, "PBEsol against r²SCAN": {"on_each_member's_sign": {"agree": 3, "disagree": 0}, "on_each_pair's_order": {"agree": 3, "disagree": 0}, "mean_difference": -0.533, "mean_absolute_difference_as_percent_of_the_mean_size": 3.5, "mean_absolute_difference_in_changes_between_members_as_percent_of_their_mean_size": 8.1}, "LDA against r²SCAN": {"on_each_member's_sign": {"agree": 3, "disagree": 0}, "on_each_pair's_order": {"agree": 3, "disagree": 0}, "mean_difference": -0.767, "mean_absolute_difference_as_percent_of_the_mean_size": 4.0, "mean_absolute_difference_in_changes_between_members_as_percent_of_their_mean_size": 9.4}}}]}